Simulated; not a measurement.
{"formula": "Ba4SbN", "space_group": "C2/c", "property": "Bader charges", "method": {"name": "r²SCAN+rVV10, with Bader's analysis of the density", "program": "our DFT code", "known_error": "In our tests on over 100 crystals, our DFT code's and VASP's mean charges of an element differed by 0.01 e in the median, and by about 0.3 e at most, in perchlorates, where our DFT code's match a calculation with all the electrons."}, "notes": ["A Bader charge is not an oxidation state: in a salt it's usually smaller, and in an alloy it also counts how the atoms share the space.", "Our own script averages the atoms' charges, and gives any maximum of the density on a bond between two like atoms of a non-metal or metalloid to those atoms.", "Electrons between the atoms, as in an electride, count as an atom's unless the density has a maximum there.", "The values leave out spin–orbit coupling.", "The remaining notes are on the crystal's structure and ground state.", "r²SCAN+rVV10 can give a metal moments that are too large, or that the real one lacks, and can choose the wrong order."], "caution": "The crystal's structure or ground state is in some doubt; see the notes after the results.", "structure": {"cell": {"a": 9.198, "b": 16.285, "c": 8.691, "beta": 121.6}, "sites": [["Ba", "8f", 0.1734, 0.219, 0.1713], ["Ba", "8f", 0.2072, 0.0454, 0.5185], ["Sb", "4e", 0, 0.8721, 0.25], ["N", "4e", 0, 0.1276, 0.25]], "relaxed_in": "r²SCAN+rVV10", "starting_structure": "a calculated one from the Alexandria database"}, "values": {"mean_charges_e": {"Ba": 0.95, "Sb": -1.93, "N": -1.84}, "mean_basin_volumes_Å3": {"Ba": 47.7, "Sb": 61.5, "N": 24.3}, "electrons_outside_the_atoms_per_formula_unit": 0.02}, "ground_state": {"method": "r²SCAN+rVV10", "program": "our DFT code", "energy_above_hull_meV_per_atom": 131, "magnetic_order": "ferromagnetic", "kind_of_order_is_decided_in_this_method": false}, "notes_on_the_results": {"notes": ["The density has maxima away from the nuclei, whose 0.02 electrons per formula unit belong to no atom.", "The remaining notes are on the crystal's structure and ground state.", "The magnetic order is undecided, since a rougher run with opposed spins, which are slight within the atomic spheres, ended near or below parallel spins and wasn't followed up."]}, "run_times": {"this_property": ["Our DFT code, r²SCAN+rVV10 single point with Bader charges, 2 runs (12 atoms, 162 k-points, spin-polarised): 69 s to 3.3 min each on 16 vCPUs (AMD EPYC)."]}}